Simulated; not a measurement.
{"formula": "RbCeCu2F8", "space_group": "I422", "property": "orbital make-up of the electronic states", "method": {"name": "r²SCAN+U (U = 1 eV on Ce), with Löwdin's projections of the states", "program": "dft", "known_error": "We haven't tested it with a U on an f shell, and without a U another choice of orbitals often changes a share by 10 to 60% of itself, and typically moves a centre by 0.1 eV, or by 0.3 for an early metal's d and 0.7 for a metal's p."}, "notes": ["The DFT code projects the states on free atoms' orbitals, made orthogonal by Löwdin's method, and our own script averages over energy, so counts and shares are approximate.", "A shell's centre is the mean energy of the middle 80% of its filled states, over all its element's atoms, and its marks are the means around their 10% and 90% points. Its count includes its share of the bonds, so a formally empty shell has one too.", "What a shell has below the lowest energy that is counted, as in the 2s bands of N, O and F, is left out, so its count can be short.", "Energies are from the valence-band top, and states are counted down to −12 eV, or −17 for Rb 4p. A shell may have gaps between its marks, so its centre is a mean and needn't be a level. Weight in a distant band can pull a mark far out, and the centre too.", "The U lowers the filled states of the shell that it acts on and raises the empty ones, so these figures depend on its size.", "The shares of the highest filled and the lowest empty state are means over any states that are degenerate with them. Those within 0.3 eV can differ, since a flatter band nearby can outweigh that state.", "The rest of the states lies in shells that aren't named, such as most elements' outer s, or in no orbital, as between the atoms. Most metals' empty p shells aren't projected on, so their neighbours' counts and shares take in part of that weight.", "The d shell of Ce is wide enough to take in part of the neighbours' states, so its weight in the filled states can be too high.", "These states are calculated without spin–orbit coupling, which would split Ce 4f and Rb 4p.", "The remaining notes are on the crystal's structure and ground state.", "r²SCAN+U can choose the wrong magnetic order, or give one to a crystal that really has none."], "caution": "The crystal's structure or ground state is in some doubt; see the notes after the results.", "structure": {"cell": {"a": 5.904, "c": 10.493}, "sites": [["Rb", "2a", 0, 0, 0], ["Ce", "2b", 0, 0, 0.5], ["Cu", "4d", 0, 0.5, 0.25], ["F", "16k", 0.133, 0.3084, 0.6256]], "relaxed_in": "r²SCAN+U (U = 1 eV on Ce)", "starting_structure": "a calculated one, made by putting other elements into a structure from the Materials Project or the Crystallography Open Database and relaxing it with the learned potential PET-OMat"}, "values": {"filled_shells": {"Rb 4p": {"electrons_per_atom": 6.0, "centre_eV": -9.86, "lower_mark_eV": -9.9, "upper_mark_eV": -9.0}, "Ce 5d": {"electrons_per_atom": 1.0, "centre_eV": -5.94, "lower_mark_eV": -7.2, "upper_mark_eV": -3.9}, "Ce 4f": {"electrons_per_atom": 1.1, "centre_eV": -0.61, "lower_mark_eV": -5.1, "upper_mark_eV": 0.0}, "Cu 3d": {"electrons_per_atom": 9.2, "centre_eV": -3.2, "lower_mark_eV": -6.2, "upper_mark_eV": -2.2}, "F 2p": {"electrons_per_atom": 5.6, "centre_eV": -5.19, "lower_mark_eV": -6.7, "upper_mark_eV": -3.5}}, "shares_within_0.3_eV_of_the_valence_band_top_percent": {"Ce 4f": 83, "Cu 3d": 12, "F 2p": 3, "the rest": 1}, "shares_within_0.3_eV_of_the_conduction_band_bottom_percent": {"Cu 3d": 67, "F 2p": 20, "Ce 4f": 9, "Ce 5d": 1, "the rest": 3}, "shares_of_the_highest_filled_state_percent": {"Ce 4f": 97, "F 2p": 2, "the rest": 1}, "shares_of_the_lowest_empty_state_percent": {"Cu 3d": 75, "F 2p": 17, "Ce 5d": 4, "the rest": 4}, "other_spins_edge_below_the_valence_band_top_eV": 2.11, "other_spins_edge_above_the_conduction_band_bottom_eV": 2.42, "top_and_bottom_have_opposite_spins": false}, "ground_state": {"method": "r²SCAN+U", "program": "dft", "energy_above_hull_meV_per_atom": 37, "magnetic_order": "ferrimagnetic", "kind_of_order_is_decided_in_this_method": false}, "notes_on_the_results": {"notes": ["The highest energy at which Rb 4p holds most of the states is −9.81 eV, and the next band begins 2.15 eV above that.", "The remaining notes are on the crystal's structure and ground state.", "The magnetic order is undecided, since the lowest states are too close to rank with confidence.", "The gap depends on the order: in r²SCAN+U and on the same k-points, another state, with opposed spins and no net moment, has a gap of 0.24 eV.", "An order of the f orbitals shifts atoms by up to 0.01 Å, which is averaged out in the structure that is given.", "The electrons with a U may settle in several states, and this is the lowest that a search found in this cell.", "The crystal has moments on Cu, which has no U, and in our tests on such compounds so narrow a gap in r²SCAN+U was typically a seventh of HSE06's."]}, "run_times": {"this_property": ["r²SCAN+U single point with density of states (12 atoms, 7×7×7 k-mesh, 11×11×11 k-mesh for the density of states, spin-polarised): 5.0 min on 16 vCPUs (Intel Xeon)."]}}